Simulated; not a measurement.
{"formula": "MnTi5S10", "space_group": "P-3m1", "property": "Bader charges", "method": {"name": "r²SCAN+rVV10, with Bader's analysis of the density", "program": "our DFT code", "known_error": "In our tests on over 100 crystals, our DFT code's and VASP's mean charges of an element differed by 0.01 e in the median, and by about 0.3 e at most, in perchlorates, where our DFT code's match a calculation with all the electrons."}, "notes": ["Sites are numbered by element in the order of the structure's list, and are given only where an element's atoms differ by 0.05 e or more.", "A Bader charge is not an oxidation state: in a salt it's usually smaller, and in an alloy it also counts how the atoms share the space.", "Our own script averages the atoms' charges, and gives any maximum of the density on a bond between two like atoms of a non-metal or metalloid to those atoms.", "Electrons between the atoms, as in an electride, count as an atom's unless the density has a maximum there.", "The remaining notes are on the crystal's structure and ground state.", "Without a U, r²SCAN+rVV10 can turn an insulating sulfide or selenide with moments into a metal, as r²SCAN did GaV₄S₈ in our tests, though most such metals had no gap in HSE06 either.", "r²SCAN+rVV10 can give a metal moments that are too large, or that the real one lacks, and can choose the wrong order."], "caution": "The crystal's structure or ground state is in some doubt; see the notes after the results.", "structure": {"cell": {"a": 3.44, "c": 28.86}, "sites": [["Mn", "1a", 0, 0, 0], ["Ti", "1b", 0, 0, 0.5], ["Ti", "2c", 0, 0, 0.1065], ["Ti", "2c", 0, 0, 0.3022], ["S", "2d", "1/3", "2/3", 0.0526], ["S", "2d", "1/3", "2/3", 0.2537], ["S", "2d", "1/3", "2/3", 0.4517], ["S", "2d", "1/3", "2/3", 0.6496], ["S", "2d", "1/3", "2/3", 0.8473]], "relaxed_in": "r²SCAN+rVV10", "starting_structure": "a calculated one from the Materials Project"}, "values": {"mean_charges_e": {"Mn": 1.16, "Ti": 1.8, "S": -1.02}, "charges_of_unlike_sites_e": {"Ti1": 1.86, "Ti2": 1.71, "Ti3": 1.86, "S1": -1.3, "S2": -0.94, "S3": -0.93, "S4": -0.93, "S5": -0.98}, "mean_basin_volumes_Å3": {"Mn": 10.4, "Ti": 8.9, "S": 24.1}}, "ground_state": {"method": "r²SCAN+rVV10", "program": "our DFT code", "energy_above_hull_meV_per_atom": 59, "magnetic_order": "ferrimagnetic", "kind_of_order_is_decided_in_this_method": false}, "notes_on_the_results": {"notes": ["The remaining notes are on the crystal's structure and ground state.", "The magnetic order is undecided, since the lowest states are too close to rank with confidence."]}, "run_times": {"this_property": ["Our DFT code, r²SCAN+rVV10 single point with Bader charges (16 atoms, 882 k-points, spin-polarised): 94 s on 16 vCPUs (AMD EPYC)."]}}